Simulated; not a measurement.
{"formula": "Li2O", "space_group": "Fm-3m", "property": "barrier to an ion's migration", "of": {"ion": "Li", "charge": 1, "mechanism": "vacancy", "path": "the easiest"}, "method": {"name": "HSE06 in a supercell, on paths from nudged elastic bands in the learned potential PET-MAD", "program": "The DFT code, with UPET 0.3.1 and ASE 3.30 for the paths", "known_error": "In our tests on 21 barriers of charged defects in insulators, nearly all of them vacancies, HSE06 missed the measured one by 0.16 eV on average and was too low in 17, where r²SCAN missed by 0.13 eV."}, "notes": ["The barrier is the least energy, above the lowest form of one isolated vacancy, at which the hops that were found join into an endless path. The energy to make the vacancy, its binding to other defects, and zero-point motion are left out.", "The supercell has 81 atoms and repeats every 9.7 Å, with the crystal's lattice held. The vacancy is made by removing Li⁺, against a uniform background charge, so no polaron goes with it. The lattice is r²SCAN's, and HSE06's own could give another barrier. The potential has no notion of charge, so its own energies may be those of another charge.", "The potential's own values, the neighbours at the saddle and the size corrections come from structures that the learned potential PET-MAD relaxed and DFT didn't. The potential was trained on r²SCAN, and has no notion of charge.", "Each energy has its own size correction, for the strain between the defect and its periodic copies, which the potential finds in a cell of 324 atoms.", "HSE06 samples the supercell's whole zone with one special k-point.", "Fixed settings of the search for hops, unless a run says otherwise: BFGS relaxes the defect's forms to 0.015 eV/Å or for 150 steps, whichever comes first. A band starts with 5 to 9 images between its ends, and has springs of 1 eV/Å² and the improved tangent. FIRE moves it to 0.3 eV/Å or for 25 steps, and then, with its top image climbing and looser limits for the others, to 0.04 eV/Å or for 80 steps. A band that passes a resting place is split there. A top image that hasn't settled is then moved on its own, by BFGS. A hop is given up if its ends relax to other places, if over 0.12 eV/Å is left on its top image, or if an atom jumps over 2.2 Å between images. In a larger cell BFGS relaxes each form and saddle to 0.01 eV/Å or for 110 steps, with a saddle kept from moving along its band. Any band still running 120 minutes into the search is stopped, and so is any relaxation at 180 minutes.", "Fixed settings of DFT's correction of a hop: it takes up to 10 quasi-Newton steps, which start from the potential's force constants and move no atom over 0.2 Å. They end once the next is predicted to change the energy by under 0.02 eV, or 0.06 after the last that is allowed, and that change is added. A saddle whose first forces reach 0.15 eV/Å (rms) is also tested by a step off it, if any step is left. HSE06 takes its own such steps after the semilocal functional's, from that one's geometry and force constants wherever it has settled the cell.", "The remaining notes are on the crystal's structure and ground state.", "The gap in r²SCAN is typically 20 to 30% too narrow, by our tests."], "caution": "Some of these results are doubtful; see the notes after them.", "structure": {"cell": {"a": 4.573}, "sites": [["Li", "8c", 0.25, 0.25, 0.25], ["O", "4a", 0, 0, 0]], "relaxed_in": "r²SCAN", "starting_structure": "a measured one from the Crystallography Open Database"}, "values": {"barrier_eV": 0.27, "path_crosses_the_crystal": "in all three directions", "hops_calculated_in_DFT": [{"between": "two Li sites", "length_Å": 2.29, "direction": "along ⟨100⟩", "saddle_above_the_lowest_form_eV": 0.27}], "neighbours_of_the_moving_ion": {"at_the_limiting_saddle": "2 O at 1.77 Å and 8 Li at 2.48 to 2.51 Å", "nearest_other_atom_there": "O at 2.84 Å", "nearest_O_there_had_they_not_moved": "1.62 Å", "nearest_O_when_it_is_on_its_lattice_site": "4 at 1.98 Å"}, "size_correction_in_the_barrier_eV": 0.01, "by_the_learned_potential_alone": {"barrier_eV": 0.25, "energies_along_the_limiting_hop_without_size_correction_eV": [0.0, 0.07, 0.18, 0.25, 0.21, 0.08, 0.0], "limiting_hop_bows_by_Å": 0.0}}, "ground_state": {"method": "r²SCAN", "program": "dft", "energy_above_hull_meV_per_atom": 0, "magnetic_order": "none"}, "notes_on_the_results": {"notes": ["For the vacancy and the saddle, DFT's energy is that of a structure which the potential relaxed and DFT didn't, since DFT's forces on it were already small.", "For comparison, r²SCAN by the DFT code puts the limiting saddle 0.28 eV above the same form of the vacancy, with the same correction for the cell's size, where HSE06 has 0.27. The semilocal functional's forces were already small for the vacancy and the saddle, which it left as the potential had relaxed them.", "On the vacancy and the saddle as the potential had relaxed them, HSE06 found forces of 0.04 and 0.03 eV/Å (rms), so small that the gain from relaxing was only estimated.", "In the supercell the potential has 0.25 eV for the saddle that limits its own easiest path, and on the same structures, with no atom moved, a second potential, PET-OMat, has 0.26 eV.", "The search follows a limited number of forms and hops, and can miss a lower path. Of 2 candidate hops, 1 was followed to a saddle."]}, "run_times": {"this_property": ["HSE06 single point, 3 runs: from 2 s (3 atoms, 5×5×5 k-mesh) to 61 s (80 atoms, 1 k-point, charged cell) on 16 vCPUs (Intel Xeon), summing to 83 s.", "r²SCAN single point, 3 runs: from 2 s (3 atoms, 5×5×5 k-mesh) to 21 s (80 atoms, 1 k-point, charged cell) on 4 vCPUs (Intel Xeon), summing to 32 s.", "The learned potential PET-MAD, relaxations and nudged elastic bands for a vacancy's hops (80 atoms, at least 1 path, minima and saddles relaxed again with 323 atoms): 1.9 min on 16 vCPUs (Intel Xeon).", "The learned potential PET-MAD, finite-difference Hessian to precondition DFT's steps, 2 runs (80 atoms): 2.1 to 2.2 min each on 4 vCPUs (AMD EPYC).", "Together these used 73 vCPU-minutes."]}}